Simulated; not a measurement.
{"formula": "La3MoN5", "space_group": "I4/mcm", "property": "Seebeck coefficient against doping and temperature", "of": {"carriers": "holes"}, "method": {"name": "Boltzmann equation at a constant relaxation time, on HSE06's bands with spin–orbit coupling, as our own script fitted them to its levels and r²SCAN's", "program": "The DFT code and BoltzTraP2 26.3.1", "known_error": "In our tests on 16 doped crystals with gaps under 1 eV in r²SCAN, it missed 66 measured coefficients by 20 μV/K in the median, and nine in ten by under 70."}, "notes": ["BoltzTraP2 interpolated the bands from 216 k-points that symmetry leaves distinct, and misses further points near the edges by about 1 meV.", "Each mass is that of one parabolic band with as many holes and the same conductivity or Seebeck coefficient.", "The values without an axis are for grains of all orientations side by side.", "While one sign of carrier conducts, the coefficient depends on how the relaxation time changes with energy, and not on its length. The second set of values has scattering in proportion to the density of states, which in doped crystals missed measurements by more, nearly always falling short, and sometimes had the wrong sign.", "Doping only moves the Fermi level in the static crystal's bands, which is crude at 10²¹ per cm³. Phonon drag and polarons are left out, and whether the crystal can be so doped or so heated isn't calculated."], "caution": "Some of these results are doubtful; see the notes after them.", "structure": {"cell": {"a": 6.937, "c": 11.738}, "sites": [["La", "4a", 0, 0, 0.25], ["La", "8h", 0.1783, 0.6783, 0], ["Mo", "4b", 0, 0.5, 0.25], ["N", "4c", 0, 0, 0], ["N", "16l", 0.149, 0.649, 0.3462]], "relaxed_in": "r²SCAN", "starting_structure": "a calculated one from the Open Quantum Materials Database"}, "values": {"net_doping_per_cm3": [1e+18, 1e+19, 1e+20, 1e+21], "seebeck_coefficient_microvolt_per_K": {"300 K": [653, 456, 265, 98], "600 K": [740, 542, 344, 153], "900 K": [775, 579, 381, 184]}, "seebeck_coefficient_with_scattering_by_density_of_states_microvolt_per_K": {"300 K": [550, 356, 192, 76], "600 K": [686, 488, 296, 128], "900 K": [737, 542, 346, 159]}, "seebeck_coefficient_by_axis_microvolt_per_K": {"a": {"300 K": [652, 455, 264, 96], "600 K": [737, 539, 342, 150], "900 K": [772, 576, 377, 180]}, "c": {"300 K": [656, 459, 271, 116], "600 K": [761, 563, 366, 175], "900 K": [801, 606, 408, 212]}}, "conductivity_over_relaxation_time_1e18_per_ohm_m_s": {"300 K": [0.025, 0.25, 2.6, 29], "600 K": [0.027, 0.27, 2.8, 29], "900 K": [0.028, 0.27, 2.8, 27]}, "conductivity_over_relaxation_time_by_axis_1e18_per_ohm_m_s": {"a": {"300 K": [0.034, 0.34, 3.5, 39], "600 K": [0.037, 0.37, 3.7, 38], "900 K": [0.036, 0.36, 3.6, 36]}, "c": {"300 K": [0.0071, 0.071, 0.72, 8.9], "600 K": [0.0086, 0.086, 0.88, 9.9], "900 K": [0.0097, 0.097, 0.98, 10]}}, "undoped_seebeck_coefficient_microvolt_per_K": {"900 K": 179}, "undoped_seebeck_coefficient_with_scattering_by_density_of_states_microvolt_per_K": {"900 K": -9}, "undoped_seebeck_coefficient_by_axis_microvolt_per_K": {"a": {"900 K": 228}, "c": {"900 K": -90}}, "undoped_conductivity_over_relaxation_time_1e18_per_ohm_m_s": {"900 K": 0.0018}, "undoped_conductivity_over_relaxation_time_by_axis_1e18_per_ohm_m_s": {"a": {"900 K": 0.0023}, "c": {"900 K": 0.00082}}, "undoped_carriers_of_each_sign_per_cm3": {"900 K": 3.8e+16}, "fermi_level_below_the_valence_band_top_eV": {"300 K": [-0.11, -0.05, 0.01, 0.12], "600 K": [-0.3, -0.18, -0.05, 0.1], "900 K": [-0.5, -0.32, -0.14, 0.07]}, "conductivity_mass_in_electron_masses": {"300 K": [1.1, 1.1, 1.1, 0.98], "600 K": [1.0, 1.0, 1.0, 0.99], "900 K": [1.0, 1.0, 1.0, 1.0]}, "seebeck_mass_in_electron_masses": {"300 K": [3.4, 3.5, 3.6, 3.5], "600 K": [3.4, 3.4, 3.4, 3.1], "900 K": [3.0, 3.0, 3.0, 2.8]}, "highest_power_factor_over_relaxation_time_1e10_W_per_m_K2_s": {"300 K": 29, "600 K": 67, "900 K": 93}, "doping_at_that_power_factor_per_cm3": {"300 K": 7e+20, "600 K": 9e+20, "900 K": 1e+21}, "seebeck_coefficient_at_that_power_factor_microvolt_per_K": {"300 K": 125, "600 K": 159, "900 K": 184}, "gap_of_these_bands_eV": 1.48}, "ground_state": {"method": "r²SCAN", "program": "dft", "energy_above_hull_meV_per_atom": 12, "magnetic_order": "none"}, "notes_on_the_results": {"notes": ["The bands are r²SCAN's, corrected by a fit to HSE06's own levels at 35 k-points. Near the edges the fit misses a point that is left out of it by about 4 meV, on average.", "The bands have a gap of 1.48 eV, against a gap of 0.97 eV in r²SCAN with spin–orbit coupling. HSE06 places f bands only roughly, so these results would be unreliable if the narrow f bands of La lay near a band edge, which this calculation doesn't tell.", "Within 0.3 eV of their top, the valence bands have maxima at the zone-boundary point k = (0, 0, 1) (one valley), at the zone-boundary point k = (0, 0, 1) (one valley, 0.05 eV lower) and at the zone-boundary point k = (0, 0, 1) (one valley, 0.13 eV lower). Here k is in the reciprocal axes of the conventional cell. Valleys with a barrier of under 15 meV between them count as one.", "The undoped values hang on the gap, and the coefficient above all on the assumption that electrons and holes have the same relaxation time. At 900 K the two sets disagree even in its sign, so the bands alone don't settle it. At 900 K they hold only for a perfect crystal, since a real one's defects can outnumber so few carriers. At 300 and 600 K the gap is too wide for the sums to give them.", "The highest power factor is sought among the dopings of 10¹⁷ to 10²¹ per cm³ that give the coefficient the carriers' own sign, and leave the Fermi level within 0.5 eV of the gap. At 900 K it is still rising at one of those limits.", "The remaining notes are on the crystal's structure and ground state.", "At its size, the gap in r²SCAN is typically 20 to 40% too narrow, by our tests, and can be under half the real one."]}, "run_times": {"this_property": ["r²SCAN+SOC single point with band energies, 8 runs (18 atoms, 75 k-points): from 12 s (bands at 21 k-points) to 74 s (bands at 61 k-points) on 16 vCPUs, summing to 4.6 min.", "Gaussian-process model of a hybrid's correction to the bands, 3 runs: 1 to 2 s each on 4 vCPUs (AMD EPYC), summing to 5 s.", "HSE06+SOC single point with band energies, 2 runs (18 atoms, 16 k-points, light settings): 66 s (bands at 12 k-points) and 2.9 min (bands at 18 k-points) on 16 vCPUs.", "BoltzTraP2, band interpolation and Boltzmann transport (18 atoms, 9 bands, 216 irreducible k-points): 5 s on 4 vCPUs (AMD EPYC).", "BoltzTraP2, band interpolation and search for valleys (18 atoms, 9 bands, 216 irreducible k-points): 2 s on 4 vCPUs (AMD EPYC).", "Together these used 2.3 vCPU-hours."]}}